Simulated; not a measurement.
{"subject": "A step of wet etching: the Si–Si bond of SiF₃–Si(OH)₃, attacked in water by OH⁻, with 3 further water molecules", "context": "The cluster is a free molecule that stands for one site of silicon, with no lattice to hold it. The etchant is met in TMAH, KOH and ammonia baths. Clusters and etchants are crossed systematically, so this needn't be a workable etch, and one step's rate isn't a film's etch rate.", "cluster_smiles": "O[Si:2](O)(O)[Si:1](F)(F)F", "etchant_smiles": "[OH-:3]", "numbered_atoms": "1 is the centre, 2 leaves it, and 3 or an atom like it attacks. Protons on N, O, S and halogens are free to move, so the names are of the starting forms.", "total_charge": -1, "method": {"search": "A learned potential (OrbMol-v2), with a correction for the solvent that we fitted to DFT, searched at random for the complexes, intermediates and saddles, with protons passing directly or by way of the other molecules. It kept only paths on which the named etchant breaks the named bond, though a water may bind the centre too, and which leave the cluster's other bonds whole. So an attack by another of the molecules, on another bond or on a capping group may be faster. Most of that search ran on a quicker network that we taught to copy the potential, which then refined the lowest. All structures are closed shells, so no path by way of radicals, or of the solid's own electrons and holes, was searched.", "structures_and_vibrations": "B3LYP-D4 in PySCF, in a C-PCM continuum of water with SMD's radii (but at least 2 Å for metals), then converged the lowest candidates, followed each saddle downhill to both its ends by relaxations in short steps, and gave the vibrations, by differences of its forces. Its basis is def2-SVP on H to F, and def2-TZVP on heavier atoms without the main groups' f functions, with diffuse functions on N, chalcogens and halogens. Every structure, vibration and energy here is from DFT or beyond. ", "energies": "Final energies are single points by PySCF, in the def2-TZVPD basis with density fitting, in SMD's continuum of water at 25 °C, with SMD18's radii for Br and I and at least 2 Å for each metal. Elements past Kr have def2's scalar-relativistic core potentials, and there is no other relativity, no spin–orbit coupling and no counterpoise correction. The second continuum is C-PCM, with 1.2 times the van der Waals radii (1.32 Å for H, and at least 2.4 Å for metals) and no surface tensions. The values in a vacuum are on the same structures. There most ions with two or more negative charges don't bind their last electrons, which only the basis holds in. CCSD(T) is a composite estimate of its basis limit in a vacuum, with ωB97M-V's solvation energy added: Hartree–Fock in quadruple zeta, MP2's correlation extrapolated from triple and quadruple zeta (both by PySCF), and Psi4's DLPNO-CCSD(T) less its local MP2 in triple zeta, with its normal cut-offs, but for a tight one on pairs and looser ones on triples. The bases are jun-cc-pV(n+d)Z for H, B to F and Al to Cl, cc-pwCVnZ for the d block, and aug-cc-pwCVnZ less its highest diffuse shell for the heavier p block, with core potentials from Cu on. The d block's outer cores and the heavier p block's d shells are correlated, and other cores are frozen. On 14 small reactions of ours, the local approximation was 0.014 eV (0.6% of their mean size) from canonical CCSD(T) on average, and at most 0.04 eV (3%), and bound every complex a little too weakly.", "charges_and_bond_orders": "Charges, Wiberg's bond orders (both in intrinsic atomic orbitals) and frontier levels are ωB97M-V's in SMD. Atoms are numbered by their lines in that point's own structure, and angles are in degrees.", "free_energies": "A free energy adds to each method's energy the zero-point and thermal terms of a rigid rotor and harmonic oscillator, with Grimme's free-rotor entropy for soft modes, at 1 mol/L. Each state is the lowest arrangement that was found for it, with no symmetry number or entropy of conformers, so values are for one bond. Changes of conformer and of hydrogen bonds, the moves of protons away from an intermediate's centre or within the reactants' and products' complexes, and a metal's uptake of water are all taken to be fast.", "barriers_and_rates": "The barrier is the largest rise in free energy along the path, from the separate reactants, their complex, or any intermediate that is reached before that rise's top. B3LYP-D4, with estimated thermal terms, judges which minima off the path are so reached. But where such a minimum seemed deep enough to raise the barrier, and its way in lay within about 30 kJ/mol of that top, ωB97M-V at 25 °C settles it for all methods. Every method's barrier is along the path that is lowest by ωB97M-V, which needn't be its own lowest. Rates are Eyring's, with no tunnelling or recrossing. The continuum is that of pure water at 25 °C at every temperature, which is a rough stand-in for a hot or concentrated bath, and its own entropy is counted in the energy. Bringing molecules together costs a gas's entropy here, so a barrier from the separate reactants probably grows too fast with temperature, by roughly 15 kJ/mol in 100 K, and these rates give no reliable activation energy."}, "known_errors": "These calculations missed their check against measurements, in every method. On 31 measured rates of molecules in water, ωB97M-V's barriers are 13 kJ/mol (17%) off on average, which is over a hundredfold in rate. It orders 49 of 53 clearly different pairs of molecules' rates rightly, but its differences are about as far off as the measured ones are large. Against 19 etch rates of Si, Ge and their compounds, each taken as one site's barrier, it's 27 kJ/mol (30%) off, and orders only 16 of 21 clear pairs rightly, so it doesn't predict selectivities. Its 22 activation energies are 30 kJ/mol (51%) too low on average. No molecule tested an oxidation, fluoride's attack on Si, or any bond of Si or Ge but Si–O, and nothing tested HfO₂, ZrO₂, a low-k film or any III–V compound but AlN. For Si–Si and Si–H bonds, ωB97M-V's barriers are 4 kJ/mol (5%) off on average against five etch rates of silicon, in baths with no oxidant. Water's own path also runs in such a bath, so a barrier above water's doesn't mean that this etchant slows the step. In our own tests, three new searches in place of the one, with an earlier and less thorough way of following them up, moved 102 barriers by 4 kJ/mol (6%) on average, 13 of them by over 10, and by at most 26. Converging and vibrating the structures again in a triple-zeta basis on every atom moved 21 smaller cases' barriers by 1.2 kJ/mol (1.4%) on average, and by at most 4. The forces leave out the grid's response. Adding it, on a finer grid, moved 34 structures' free energies by 0.3 kJ/mol on average (0.4% of a typical barrier), and by at most 3.", "separate_reactants": {"about": "The zero of every level is the cluster alone at 1 mol/L, and the etchant together with its waters at 1 mol/L, each in the continuum.", "cluster": {"centre": "Si5", "centre's_charge": 1.6, "centre's_neighbours": [{"atoms": "Si5–Si2", "group": "Si(O)(O)(O), which leaves", "length_ang": 2.335, "bond_order": 0.81, "charge": 1.54}, {"atoms": "Si5–F6", "group": "F", "length_ang": 1.603, "bond_order": 0.64, "charge": -0.58, "hydrogen_bonds_accepted": 0, "angle_from_the_leaving_atom": 114}, {"atoms": "Si5–F7", "group": "F", "length_ang": 1.602, "bond_order": 0.64, "charge": -0.58, "hydrogen_bonds_accepted": 0, "angle_from_the_leaving_atom": 113}, {"atoms": "Si5–F8", "group": "F", "length_ang": 1.603, "bond_order": 0.64, "charge": -0.58, "hydrogen_bonds_accepted": 0, "angle_from_the_leaving_atom": 114}], "highest_filled_eV": -11.007, "lowest_empty_eV": 0.698}, "etchant_with_its_waters": {"molecules": "OH⁻ + 3 H₂O", "highest_filled_eV": -9.85}}, "mechanism": "associative: the centre takes a new group, and the bond breaks afterwards", "lowest_path_found": [{"point": "the reactants' complex", "molecules": "Si₂H₂O₃F₃⁻ + 4 H₂O", "free_energy_at_25_C_kJ_per_mol": {"ωB97M-V": -34.2, "PBE0-D3(BJ)": -35.9, "r²SCAN-D4": -38.9, "LC-ωPBE-D3(BJ)": -27.3, "ωB97M-V in C-PCM": -40.4}, "energy_without_thermal_terms_by_ωB97M-V_kJ_per_mol": -110.1, "centre": "Si5", "centre's_charge": 1.49, "centre's_neighbours": [{"atoms": "Si5–Si2", "group": "Si(O)(O)(O), which leaves", "length_ang": 2.35, "bond_order": 0.76, "charge": 1.52}, {"atoms": "Si5–F6", "group": "F", "length_ang": 1.618, "bond_order": 0.62, "charge": -0.59, "hydrogen_bonds_accepted": 0, "angle_from_the_leaving_atom": 114}, {"atoms": "Si5–F7", "group": "F", "length_ang": 1.617, "bond_order": 0.62, "charge": -0.59, "hydrogen_bonds_accepted": 0, "angle_from_the_leaving_atom": 118}, {"atoms": "Si5–F8", "group": "F", "length_ang": 1.618, "bond_order": 0.62, "charge": -0.59, "hydrogen_bonds_accepted": 0, "angle_from_the_leaving_atom": 114}], "imaginary_modes_counted_as_real_per_cm": ["15i"]}, {"point": "saddle 1", "what": "Between the two ends of its descents, Si5–O9 forms, H21 moves from O12 to O4 and H22 moves from O9 to O12.", "unstable_mode_per_cm": "991i", "that_mode_mostly_changes": ["O12–H22", "O9–H22", "O4–H21", "O12–H21"], "free_energy_at_25_C_kJ_per_mol": {"ωB97M-V": -13.7, "PBE0-D3(BJ)": -17.8, "r²SCAN-D4": -28.9, "LC-ωPBE-D3(BJ)": -13.5, "ωB97M-V in C-PCM": -16.7}, "energy_without_thermal_terms_by_ωB97M-V_kJ_per_mol": -84.9, "centre": "Si5", "centre's_charge": 1.52, "centre's_neighbours": [{"atoms": "Si5–Si2", "group": "Si(O)(O)(O), which leaves", "length_ang": 2.346, "bond_order": 0.8, "charge": 1.44}, {"atoms": "Si5–F6", "group": "F", "length_ang": 1.641, "bond_order": 0.59, "charge": -0.6, "hydrogen_bonds_accepted": 0, "angle_from_the_leaving_atom": 125}, {"atoms": "Si5–F7", "group": "F", "length_ang": 1.717, "bond_order": 0.49, "charge": -0.63, "hydrogen_bonds_accepted": 1, "angle_from_the_leaving_atom": 96}, {"atoms": "Si5–F8", "group": "F", "length_ang": 1.643, "bond_order": 0.58, "charge": -0.61, "hydrogen_bonds_accepted": 0, "angle_from_the_leaving_atom": 119}, {"atoms": "Si5–O9", "group": "OH₂", "length_ang": 1.897, "bond_order": 0.42, "charge": -0.8, "hydrogen_bonds_accepted": 0, "angle_from_the_leaving_atom": 91}], "other_changing_bonds": [{"atoms": "O4–H21", "length_ang": 1.328, "bond_order": 0.32}, {"atoms": "O9–H22", "length_ang": 1.197, "bond_order": 0.44}, {"atoms": "O12–H21", "length_ang": 1.122, "bond_order": 0.52}, {"atoms": "O12–H22", "length_ang": 1.23, "bond_order": 0.41}]}, {"point": "intermediate 1", "what": "an adduct", "molecules": "Si₂H₄O₄F₃⁻ + 3 H₂O", "free_energy_at_25_C_kJ_per_mol": {"ωB97M-V": -78.6, "PBE0-D3(BJ)": -71.8, "r²SCAN-D4": -75.7, "LC-ωPBE-D3(BJ)": -73.6, "ωB97M-V in C-PCM": -83.7}, "energy_without_thermal_terms_by_ωB97M-V_kJ_per_mol": -162.0, "centre": "Si5", "centre's_charge": 1.54, "centre's_neighbours": [{"atoms": "Si5–Si2", "group": "Si(O)(O)(O), which leaves", "length_ang": 2.346, "bond_order": 0.8, "charge": 1.44}, {"atoms": "Si5–F6", "group": "F", "length_ang": 1.655, "bond_order": 0.58, "charge": -0.61, "hydrogen_bonds_accepted": 0, "angle_from_the_leaving_atom": 121}, {"atoms": "Si5–F7", "group": "F", "length_ang": 1.717, "bond_order": 0.47, "charge": -0.66, "hydrogen_bonds_accepted": 0, "angle_from_the_leaving_atom": 94}, {"atoms": "Si5–F8", "group": "F", "length_ang": 1.746, "bond_order": 0.46, "charge": -0.67, "hydrogen_bonds_accepted": 0, "angle_from_the_leaving_atom": 89}, {"atoms": "Si5–O9", "group": "OH", "length_ang": 1.691, "bond_order": 0.67, "charge": -0.89, "hydrogen_bonds_accepted": 1, "angle_from_the_leaving_atom": 123}]}, {"point": "saddle 2", "what": "Between the two ends of its descents, Si5–Si2 breaks and H22 moves from O12 to Si2.", "unstable_mode_per_cm": "154i", "that_mode_mostly_changes": ["Si2–H22", "Si2–Si5"], "free_energy_at_25_C_kJ_per_mol": {"ωB97M-V": 9.7, "PBE0-D3(BJ)": 21.3, "r²SCAN-D4": 19.8, "LC-ωPBE-D3(BJ)": 37.0, "ωB97M-V in C-PCM": 2.5}, "energy_without_thermal_terms_by_ωB97M-V_kJ_per_mol": -62.7, "centre": "Si5", "centre's_charge": 2.04, "centre's_neighbours": [{"atoms": "Si5–Si2", "group": "Si(O)(O)(O), which leaves", "length_ang": 3.271, "bond_order": 0.18, "charge": 0.94}, {"atoms": "Si5–F6", "group": "F", "length_ang": 1.604, "bond_order": 0.63, "charge": -0.59, "hydrogen_bonds_accepted": 0, "angle_from_the_leaving_atom": 179}, {"atoms": "Si5–F7", "group": "F", "length_ang": 1.596, "bond_order": 0.63, "charge": -0.57, "hydrogen_bonds_accepted": 0, "angle_from_the_leaving_atom": 78}, {"atoms": "Si5–F8", "group": "F", "length_ang": 1.596, "bond_order": 0.63, "charge": -0.57, "hydrogen_bonds_accepted": 0, "angle_from_the_leaving_atom": 78}, {"atoms": "Si5–O12", "group": "OH", "length_ang": 1.612, "bond_order": 0.8, "charge": -0.92, "hydrogen_bonds_accepted": 0, "angle_from_the_leaving_atom": 76}], "other_changing_bonds": [{"atoms": "Si2–H22", "length_ang": 2.455, "bond_order": 0.12}]}, {"point": "the products' complex", "molecules": "SiH₂O₂F₃⁻ + SiH₄O₃ + 2 H₂O", "free_energy_at_25_C_kJ_per_mol": {"ωB97M-V": -213.2, "PBE0-D3(BJ)": -189.8, "r²SCAN-D4": -209.3, "LC-ωPBE-D3(BJ)": -195.6, "ωB97M-V in C-PCM": -220.9}, "energy_without_thermal_terms_by_ωB97M-V_kJ_per_mol": -303.5, "centre": "Si5", "centre's_charge": 1.99, "centre's_neighbours": [{"atoms": "Si5–Si2", "group": "SiH(O)(O)(O), which leaves", "length_ang": 4.157, "bond_order": 0, "charge": 1.66}, {"atoms": "Si5–F6", "group": "F", "length_ang": 1.725, "bond_order": 0.47, "charge": -0.62, "hydrogen_bonds_accepted": 1}, {"atoms": "Si5–F7", "group": "F", "length_ang": 1.64, "bond_order": 0.59, "charge": -0.6, "hydrogen_bonds_accepted": 0}, {"atoms": "Si5–F8", "group": "F", "length_ang": 1.701, "bond_order": 0.51, "charge": -0.65, "hydrogen_bonds_accepted": 0}, {"atoms": "Si5–O10", "group": "OH", "length_ang": 1.662, "bond_order": 0.71, "charge": -0.91, "hydrogen_bonds_accepted": 1}, {"atoms": "Si5–O11", "group": "OH", "length_ang": 1.682, "bond_order": 0.67, "charge": -0.89, "hydrogen_bonds_accepted": 1}]}], "barrier": {"at_25_C_kJ_per_mol": {"ωB97M-V": 88.3, "PBE0-D3(BJ)": 93.1, "r²SCAN-D4": 95.6, "LC-ωPBE-D3(BJ)": 110.7, "ωB97M-V in C-PCM": 86.2}, "range_over_the_methods_kJ_per_mol": 24.5, "that_range_as_percent_of_ωB97M-V's_barrier": 28, "by_ωB97M-V_it_runs": "from intermediate 1 to saddle 2", "its_parts_by_ωB97M-V_kJ_per_mol": {"energy_in_a_vacuum": 13.9, "the_continuum": 85.4, "zero_point_energy": -6.0, "thermal_enthalpy": 1.0, "minus_T_times_entropy": -6.0}, "the_same_rise_by_the_structures'_B3LYP-D4_kJ_per_mol": 110.0}, "rates": [{"celsius": 25, "barrier_by_ωB97M-V_kJ_per_mol": 88.3, "log10_of_the_rate_per_second_with_1_mol_per_L_of_etchant": {"ωB97M-V": -2.7, "PBE0-D3(BJ)": -3.5, "r²SCAN-D4": -3.9, "LC-ωPBE-D3(BJ)": -6.6, "ωB97M-V in C-PCM": -2.3}, "log10_of_the_dilute_rate_constant_from_the_separate_reactants_by_ωB97M-V_L_per_mol_s": "so high that the reactants' meeting would limit it"}, {"celsius": 80, "barrier_by_ωB97M-V_kJ_per_mol": 87.6, "log10_of_the_rate_per_second_with_1_mol_per_L_of_etchant": {"ωB97M-V": -0.1, "PBE0-D3(BJ)": -0.8, "r²SCAN-D4": -1.2, "LC-ωPBE-D3(BJ)": -3.4, "ωB97M-V in C-PCM": 0.2}}], "another_path": {"mechanism": "associative: the centre takes a new group, and the bond breaks afterwards", "points": ["the reactants' complex", "saddle 1", "intermediate 1", {"point": "saddle 3", "what": "Between the two ends of its descents, Si5–Si2 breaks.", "unstable_mode_per_cm": "29i", "that_mode_mostly_changes": ["Si2–Si5"], "free_energy_at_25_C_kJ_per_mol": {"ωB97M-V": 13.4, "PBE0-D3(BJ)": 28.9, "r²SCAN-D4": 26.6, "LC-ωPBE-D3(BJ)": 45.2, "ωB97M-V in C-PCM": 5.1}, "energy_without_thermal_terms_by_ωB97M-V_kJ_per_mol": -60.7, "centre": "Si5", "centre's_charge": 2.06, "centre's_neighbours": [{"atoms": "Si5–Si2", "group": "Si(O)(O)(O), which leaves", "length_ang": 3.594, "bond_order": 0.12, "charge": 0.87}, {"atoms": "Si5–F6", "group": "F", "length_ang": 1.609, "bond_order": 0.62, "charge": -0.59, "hydrogen_bonds_accepted": 0, "angle_from_the_leaving_atom": 168}, {"atoms": "Si5–F7", "group": "F", "length_ang": 1.594, "bond_order": 0.64, "charge": -0.57, "hydrogen_bonds_accepted": 0, "angle_from_the_leaving_atom": 75}, {"atoms": "Si5–F8", "group": "F", "length_ang": 1.594, "bond_order": 0.64, "charge": -0.57, "hydrogen_bonds_accepted": 0, "angle_from_the_leaving_atom": 69}, {"atoms": "Si5–O9", "group": "OH", "length_ang": 1.58, "bond_order": 0.87, "charge": -0.95, "hydrogen_bonds_accepted": 0, "angle_from_the_leaving_atom": 84}]}, {"point": "intermediate 2", "what": "an intermediate with the bond broken and a new group on the centre", "molecules": "SiHOF₃ + SiH₃O₃⁻ + 3 H₂O", "free_energy_at_25_C_kJ_per_mol": {"ωB97M-V": -0.5, "PBE0-D3(BJ)": 18.8, "r²SCAN-D4": 10.9, "LC-ωPBE-D3(BJ)": 33.0, "ωB97M-V in C-PCM": -3.7}, "energy_without_thermal_terms_by_ωB97M-V_kJ_per_mol": -73.0, "centre": "Si5", "centre's_charge": 2.11, "centre's_neighbours": [{"atoms": "Si5–Si2", "group": "Si(O)(O)(O), which leaves", "length_ang": 4.804, "bond_order": 0, "charge": 0.81}, {"atoms": "Si5–F6", "group": "F", "length_ang": 1.589, "bond_order": 0.65, "charge": -0.57, "hydrogen_bonds_accepted": 0, "angle_from_the_leaving_atom": 73}, {"atoms": "Si5–F7", "group": "F", "length_ang": 1.591, "bond_order": 0.65, "charge": -0.57, "hydrogen_bonds_accepted": 0, "angle_from_the_leaving_atom": 128}, {"atoms": "Si5–F8", "group": "F", "length_ang": 1.593, "bond_order": 0.65, "charge": -0.57, "hydrogen_bonds_accepted": 0, "angle_from_the_leaving_atom": 126}, {"atoms": "Si5–O12", "group": "OH", "length_ang": 1.579, "bond_order": 0.87, "charge": -0.94, "hydrogen_bonds_accepted": 1, "angle_from_the_leaving_atom": 43}]}, {"point": "saddle 4", "what": "Between the two ends of its descents, Si5–O11 forms.", "unstable_mode_per_cm": "21i", "that_mode_mostly_changes": ["Si5–O11"], "free_energy_at_25_C_kJ_per_mol": {"ωB97M-V": 8.5, "PBE0-D3(BJ)": 27.4, "r²SCAN-D4": 20.7, "LC-ωPBE-D3(BJ)": 42.7, "ωB97M-V in C-PCM": 4.3}, "energy_without_thermal_terms_by_ωB97M-V_kJ_per_mol": -68.2, "centre": "Si5", "centre's_charge": 2.11, "centre's_neighbours": [{"atoms": "Si5–Si2", "group": "Si(O)(O)(O), which leaves", "length_ang": 5.015, "bond_order": 0, "charge": 0.81}, {"atoms": "Si5–F6", "group": "F", "length_ang": 1.589, "bond_order": 0.65, "charge": -0.57, "hydrogen_bonds_accepted": 0, "angle_from_the_leaving_atom": 101}, {"atoms": "Si5–F7", "group": "F", "length_ang": 1.59, "bond_order": 0.65, "charge": -0.57, "hydrogen_bonds_accepted": 0, "angle_from_the_leaving_atom": 94}, {"atoms": "Si5–F8", "group": "F", "length_ang": 1.594, "bond_order": 0.64, "charge": -0.58, "hydrogen_bonds_accepted": 0, "angle_from_the_leaving_atom": 141}, {"atoms": "Si5–O11", "group": "OH₂", "length_ang": 3.359, "bond_order": 0, "charge": -0.86, "hydrogen_bonds_accepted": 0, "angle_from_the_leaving_atom": 52}, {"atoms": "Si5–O12", "group": "OH", "length_ang": 1.576, "bond_order": 0.87, "charge": -0.93, "hydrogen_bonds_accepted": 1, "angle_from_the_leaving_atom": 33}]}, {"point": "intermediate 3", "what": "an intermediate with the bond broken and a new group on the centre", "molecules": "SiH₃O₂F₃ + SiH₃O₃⁻ + 2 H₂O", "free_energy_at_25_C_kJ_per_mol": {"ωB97M-V": -11.4, "PBE0-D3(BJ)": 8.5, "r²SCAN-D4": 0.0, "LC-ωPBE-D3(BJ)": 20.4, "ωB97M-V in C-PCM": -18.7}, "energy_without_thermal_terms_by_ωB97M-V_kJ_per_mol": -99.6, "centre": "Si5", "centre's_charge": 2.02, "centre's_neighbours": [{"atoms": "Si5–Si2", "group": "Si(O)(O)(O), which leaves", "length_ang": 4.727, "bond_order": 0, "charge": 0.81}, {"atoms": "Si5–F6", "group": "F", "length_ang": 1.63, "bond_order": 0.6, "charge": -0.6, "hydrogen_bonds_accepted": 0, "angle_from_the_leaving_atom": 127}, {"atoms": "Si5–F7", "group": "F", "length_ang": 1.63, "bond_order": 0.59, "charge": -0.6, "hydrogen_bonds_accepted": 0, "angle_from_the_leaving_atom": 88}, {"atoms": "Si5–F8", "group": "F", "length_ang": 1.669, "bond_order": 0.55, "charge": -0.63, "hydrogen_bonds_accepted": 0, "angle_from_the_leaving_atom": 136}, {"atoms": "Si5–O11", "group": "OH₂", "length_ang": 1.868, "bond_order": 0.43, "charge": -0.73, "hydrogen_bonds_accepted": 0, "angle_from_the_leaving_atom": 50}, {"atoms": "Si5–O12", "group": "OH", "length_ang": 1.64, "bond_order": 0.75, "charge": -0.92, "hydrogen_bonds_accepted": 1, "angle_from_the_leaving_atom": 51}]}, {"point": "saddle 5", "what": "Between the two ends of its descents, H18 moves from O10 to Si2 and H19 moves from O12 to O10.", "unstable_mode_per_cm": "1059i", "that_mode_mostly_changes": ["O10–H18", "Si2–H18", "O10–H19"], "free_energy_at_25_C_kJ_per_mol": {"ωB97M-V": -7.8, "PBE0-D3(BJ)": -2.1, "r²SCAN-D4": -15.3, "LC-ωPBE-D3(BJ)": 10.7, "ωB97M-V in C-PCM": -15.1}, "energy_without_thermal_terms_by_ωB97M-V_kJ_per_mol": -75.7, "centre": "Si5", "centre's_charge": 2.03, "centre's_neighbours": [{"atoms": "Si5–Si2", "group": "Si(O)(O)(O), which leaves", "length_ang": 4.799, "bond_order": 0, "charge": 1.11}, {"atoms": "Si5–F6", "group": "F", "length_ang": 1.69, "bond_order": 0.54, "charge": -0.64, "hydrogen_bonds_accepted": 0, "angle_from_the_leaving_atom": 136}, {"atoms": "Si5–F7", "group": "F", "length_ang": 1.636, "bond_order": 0.59, "charge": -0.61, "hydrogen_bonds_accepted": 0, "angle_from_the_leaving_atom": 119}, {"atoms": "Si5–F8", "group": "F", "length_ang": 1.635, "bond_order": 0.59, "charge": -0.6, "hydrogen_bonds_accepted": 0, "angle_from_the_leaving_atom": 101}, {"atoms": "Si5–O11", "group": "OH", "length_ang": 1.662, "bond_order": 0.7, "charge": -0.89, "hydrogen_bonds_accepted": 1, "angle_from_the_leaving_atom": 45}, {"atoms": "Si5–O12", "group": "OH₂", "length_ang": 1.781, "bond_order": 0.5, "charge": -0.78, "hydrogen_bonds_accepted": 0, "angle_from_the_leaving_atom": 48}], "other_changing_bonds": [{"atoms": "Si2–H18", "length_ang": 1.909, "bond_order": 0.47}, {"atoms": "O10–H18", "length_ang": 1.166, "bond_order": 0.43}, {"atoms": "O10–H19", "length_ang": 1.322, "bond_order": 0.33}, {"atoms": "O12–H19", "length_ang": 1.119, "bond_order": 0.51}]}, "the products' complex"], "barrier_at_25_C_kJ_per_mol": {"ωB97M-V": 92.0, "PBE0-D3(BJ)": 100.8, "r²SCAN-D4": 102.3, "LC-ωPBE-D3(BJ)": 118.9, "ωB97M-V in C-PCM": 88.8}}, "net_reaction": {"about": "That bond's reaction with the neutral reagent, between separate molecules in the continuum with no explicit water, each at 1 mol/L but for water, which is pure. Against eight measured equilibria, ωB97M-V's net reactions are 28 kJ/mol (109%) too favourable for the four in which HF replaces a borate's OH, and 6 (47%) off on average for the rest.", "smiles": "O + O[Si](O)(O)[Si](F)(F)F >> O[SiH](O)O + O[Si](F)(F)F", "free_energy_at_25_C_kJ_per_mol": {"ωB97M-V": -135.2, "PBE0-D3(BJ)": -118.0, "r²SCAN-D4": -131.9, "LC-ωPBE-D3(BJ)": -121.3, "CCSD(T)": -136.4, "ωB97M-V in C-PCM": -139.0}, "energy_without_thermal_terms_by_ωB97M-V_kJ_per_mol": -116.9}, "other_saddles_or_held_points": {"about": "These are the structures' own B3LYP-D4 energies, with no thermal terms, above the reactants' complex. None is on the paths above.", "list": [{"between": ["intermediate 1", "an adduct"], "is_a_saddle": true, "energy_kJ_per_mol": 52.7, "changing_bonds_ang": ["O–H 1.25", "O–H 1.05", "O–H 1.17", "O–H 1.48"]}, {"between": ["an intermediate with the bond broken and a new group on the centre", "an intermediate with the bond broken and a new group on the centre"], "is_a_saddle": true, "energy_kJ_per_mol": 68.1, "changing_bonds_ang": ["Si–O 3.08"]}, {"between": ["the products' complex", "an intermediate with the bond broken and a new group on the centre"], "is_a_saddle": true, "energy_kJ_per_mol": 76.5, "changing_bonds_ang": ["Si–H 1.92", "O–H 1.28", "O–H 1.15", "O–H 1.14"]}, {"between": ["intermediate 3", "an adduct"], "is_a_saddle": true, "energy_kJ_per_mol": 78.4, "changing_bonds_ang": ["Si–Si 3.45"]}, {"between": ["an intermediate with the bond broken and a new group on the centre", "an adduct"], "is_a_saddle": true, "energy_kJ_per_mol": 80.0, "changing_bonds_ang": ["Si–Si 3.05"]}, {"between": ["an intermediate with the bond broken and a new group on the centre", "an adduct"], "is_a_saddle": true, "energy_kJ_per_mol": 87.0, "changing_bonds_ang": ["Si–Si 3.25", "O–H 1.04", "O–H 1.49"]}]}, "starts_in_the_search": 7644, "doubts": ["Some of these results are doubtful; see the notes after them."], "series": ["SiF₃ bound to a substituted Si, in which what changes is the group that leaves", "SiF₃–Si(OH)₃ with each etchant"], "structures_ang": {"the separate cluster": ["O 1.363 -0.586 1.087", "Si 0.091 0.315 0.614", "O -1.207 0.254 1.600", "O 0.373 1.918 0.498", "Si -0.400 -0.591 -1.482", "F 0.739 -0.324 -2.577", "F -1.744 0.005 -2.119", "F -0.609 -2.180 -1.470", "H 1.799 -0.452 1.944", "H -1.542 -0.602 1.909", "H 1.137 2.242 -0.004"], "the reactants' complex": ["O 2.055 0.778 1.070", "Si 1.054 0.094 -0.042", "O 2.085 -0.519 -1.167", "O -0.144 0.983 -0.576", "Si 0.030 -1.745 1.004", "F -1.156 -1.349 2.030", "F 0.965 -2.719 1.894", "F -0.693 -2.766 -0.021", "O 0.545 1.910 3.033", "O -1.559 2.171 1.310", "O 0.696 -1.548 -3.271", "O -1.473 -0.022 -2.621", "H 1.591 1.212 1.833", "H 1.651 -0.921 -1.965", "H -1.060 1.749 0.544", "H -0.282 2.047 2.502", "H 0.306 1.262 3.713", "H -1.709 3.091 1.045", "H -0.162 -1.077 -3.106", "H 0.502 -2.486 -3.126", "H -1.020 0.379 -1.817", "H -2.223 -0.524 -2.268"], "saddle 1": ["O 2.444 0.177 0.350", "Si 0.870 0.502 0.756", "O 0.927 1.090 2.310", "O 0.181 1.524 -0.288", "Si -0.501 -1.401 0.839", "F -0.713 -2.360 2.153", "F 0.657 -2.501 0.207", "F -1.488 -1.713 -0.437", "O -1.951 -0.361 1.483", "O 2.206 -1.403 -1.936", "O 0.353 0.478 -2.767", "O -2.224 1.612 0.114", "H 2.548 -0.332 -0.488", "H 1.386 1.930 2.466", "H -2.460 2.390 0.643", "H -1.882 -0.113 2.419", "H 1.686 -2.022 -1.393", "H 1.531 -0.805 -2.342", "H -0.514 0.092 -2.961", "H 0.248 0.913 -1.873", "H -1.127 1.672 -0.110", "H -2.175 0.631 0.853"], "intermediate 1": ["O -1.109 -0.608 -1.809", "Si -0.240 -1.635 -0.849", "O -1.133 -2.142 0.440", "O -0.087 -3.042 -1.720", "Si 1.843 -0.713 -0.292", "F 3.209 -1.645 -0.232", "F 1.624 -0.960 1.394", "F 2.143 -0.460 -1.993", "O 2.069 0.935 0.013", "O -1.744 1.848 -0.838", "O -1.445 -0.249 2.376", "O -0.084 1.920 1.338", "H -1.322 0.299 -1.468", "H -1.260 -1.481 1.168", "H 0.417 -2.996 -2.546", "H 2.238 1.453 -0.789", "H -1.164 1.983 -0.050", "H -1.503 2.558 -1.453", "H -0.963 0.554 2.061", "H -2.370 0.028 2.450", "H 0.776 1.642 0.932", "H 0.103 2.712 1.865"], "saddle 2": ["O 1.425 -0.291 0.447", "Si -0.177 -0.936 0.291", "O -0.008 -1.684 -1.215", "O -1.003 0.546 -0.097", "Si -1.442 -1.391 3.273", "F -2.050 -1.620 4.741", "F -2.488 -0.369 2.634", "F -0.088 -0.609 3.590", "O -0.164 2.863 -1.214", "O 1.275 -0.311 -3.314", "O 2.246 1.475 -1.484", "O -1.351 -2.879 2.660", "H 1.614 0.061 1.330", "H 0.413 -1.184 -1.954", "H -1.900 0.589 0.266", "H -0.633 2.966 -2.055", "H 1.670 0.395 -2.740", "H 0.635 0.152 -3.875", "H 2.033 0.848 -0.749", "H -0.523 2.024 -0.821", "H 1.486 2.100 -1.462", "H -0.972 -2.745 1.747"], "the products' complex": ["O 1.789 -0.185 1.205", "Si 1.346 -1.658 0.607", "O 1.388 -1.621 -1.032", "O -0.132 -2.064 1.195", "Si -1.870 0.375 -1.069", "F -0.736 1.662 -0.891", "F -2.949 1.468 -1.644", "F -3.011 -0.862 -1.316", "O -0.223 1.386 2.314", "O -1.830 0.035 0.557", "O -0.794 -0.360 -2.133", "O 1.959 1.783 -0.586", "H 1.974 0.533 0.535", "H 0.670 -1.122 -1.494", "H 2.280 -2.698 1.058", "H 0.544 0.814 2.082", "H -1.309 0.644 1.137", "H -0.861 -1.420 1.027", "H 2.399 1.526 -1.411", "H -1.172 -1.142 -2.563", "H -0.463 1.133 3.218", "H 1.000 1.774 -0.795"], "saddle 3": ["O 1.068 -2.229 -2.237", "Si 0.456 -1.228 -0.947", "O 1.243 -2.014 0.408", "O 1.574 0.078 -1.245", "Si -2.610 0.626 -1.231", "F -3.899 1.481 -1.674", "F -2.918 -0.774 -1.928", "F -1.429 1.368 -2.001", "O -2.568 0.629 0.349", "O 1.261 2.290 0.233", "O -0.639 1.213 1.875", "O 0.574 -1.048 2.821", "H 0.549 -3.036 -2.369", "H 2.171 -2.275 0.279", "H 2.500 -0.171 -1.408", "H -1.746 0.823 0.950", "H 1.403 1.499 -0.356", "H 0.890 2.974 -0.345", "H -0.199 0.407 2.249", "H 0.052 1.648 1.312", "H 0.887 -1.433 1.957", "H 1.382 -0.828 3.309"], "intermediate 2": ["O 1.665 -1.977 0.813", "Si 1.287 -0.715 1.949", "O -0.476 -0.574 1.621", "O 1.708 0.546 0.840", "Si -1.626 1.139 -1.391", "F -0.587 2.274 -0.996", "F -1.530 0.969 -2.971", "F -3.064 1.775 -1.133", "O 1.854 0.302 -1.920", "O 0.475 -2.212 -1.640", "O -1.587 1.972 2.052", "O -1.420 -0.257 -0.683", "H 1.908 -2.810 1.242", "H -1.025 -1.154 2.173", "H 1.689 1.436 1.219", "H 1.818 0.449 -0.946", "H 0.912 -2.205 -0.751", "H -0.335 -1.692 -1.485", "H -1.035 -0.400 0.278", "H -1.148 1.097 1.966", "H 1.428 -0.573 -2.020", "H -0.909 2.609 1.784"], "saddle 4": ["O 2.073 -2.181 0.006", "Si 2.343 -0.462 0.122", "O 0.899 -0.042 1.094", "O 1.504 -0.006 -1.328", "Si -2.613 0.202 -0.264", "F -2.768 1.681 0.297", "F -2.600 0.299 -1.851", "F -3.992 -0.524 0.074", "O -0.431 -3.269 -0.307", "O 0.277 2.651 1.394", "O -0.159 2.209 -1.376", "O -1.431 -0.636 0.356", "H 2.762 -2.708 0.438", "H 0.979 -0.327 2.019", "H 0.423 1.414 -1.393", "H 0.494 -2.940 -0.202", "H 1.083 3.150 1.594", "H 0.566 1.710 1.349", "H -0.472 -0.350 0.638", "H -0.068 2.529 -0.456", "H -0.963 -2.477 -0.111", "H 2.094 0.076 -2.092"], "intermediate 3": ["O 1.943 -2.148 -0.117", "Si 2.416 -0.478 0.019", "O 1.176 -0.033 1.198", "O 1.438 0.188 -1.285", "Si -2.183 0.456 -0.556", "F -2.951 1.845 -0.188", "F -2.020 0.029 -2.120", "F -3.605 -0.408 -0.427", "O -0.643 -3.098 0.026", "O 0.305 2.550 1.360", "O -0.685 1.533 -0.847", "O -1.438 -0.421 0.612", "H 2.687 -2.751 -0.258", "H 1.347 -0.399 2.079", "H 0.162 1.010 -1.101", "H 0.301 -2.821 -0.042", "H 1.010 3.203 1.237", "H 0.763 1.674 1.429", "H -0.486 -0.241 0.837", "H -0.398 2.080 -0.052", "H -1.097 -2.260 0.241", "H 1.959 0.491 -2.044"], "saddle 5": ["O 1.003 2.052 -0.341", "Si 0.486 1.271 -1.756", "O 1.057 2.453 -2.842", "O -1.223 1.529 -1.763", "Si 0.547 -1.221 2.345", "F 1.352 -1.098 3.825", "F -0.859 -1.497 3.135", "F 1.513 -2.473 1.930", "O -2.352 0.083 0.244", "O 0.879 -1.721 -1.303", "O 0.937 0.334 1.905", "O -0.317 -1.490 0.811", "H 0.964 1.464 0.442", "H 0.970 2.216 -3.776", "H 0.337 -2.235 -1.924", "H -3.115 -0.405 -0.101", "H 1.449 0.817 2.571", "H 0.785 -0.612 -1.652", "H 0.237 -1.639 -0.150", "H -1.512 2.456 -1.700", "H -2.019 0.627 -0.518", "H -1.118 -0.911 0.620"]}, "notes_on_the_results": {"doubts": ["For saddle 3: the surface is so flat that the vibrations don't confirm it as a saddle.", "For saddle 4: the surface is so flat that the vibrations don't confirm it as a saddle."]}, "run_times": ["search by a learned potential (OrbMol-v2) plus a model of solvation, 3 runs (11 to 22 atoms): 85 to 994 s each on 16 vCPUs (AMD EPYC, Intel Xeon).", "convergence of saddles, with the descents to their ends, by B3LYP-D4 in C-PCM water, in PySCF, 13 runs (22 atoms): 341 to 842 s each on 8 vCPUs (AMD EPYC, Intel Xeon).", "relaxation of the lowest candidates by B3LYP-D4 in C-PCM water, in PySCF, 6 runs (22 atoms): 41 to 607 s each on 8 vCPUs (AMD EPYC, Intel Xeon).", "vibrations by B3LYP-D4 in C-PCM water, in PySCF, 10 runs (22 atoms): 555 to 991 s each on 16 vCPUs (AMD EPYC, Intel Xeon).", "def2-TZVPD single points in PySCF, in four functionals in SMD water, and in ωB97M-V also in C-PCM and a vacuum, 19 runs (3 to 22 atoms): 18 to 981 s each on 4 vCPUs (AMD EPYC, Intel Xeon).", "relaxation of the lowest candidates by B3LYP-D4 in C-PCM water, in PySCF, 5 runs (3 to 11 atoms): 16 to 205 s each on 4 vCPUs (AMD EPYC).", "vibrations by B3LYP-D4 in C-PCM water, in PySCF, 5 runs (3 to 11 atoms): 7 to 321 s each on 4 vCPUs (AMD EPYC, Intel Xeon).", "search by a learned potential (OrbMol-v2) plus a model of solvation, 3 runs (3 to 8 atoms): 10 to 155 s each on 4 vCPUs (AMD EPYC)."]}